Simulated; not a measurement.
{"material": "amorphous Zn₄₂Sn₃₇In₂₁ oxide", "family": "amorphous oxide semiconductors", "design": {"base": "Zn", "second": "Sn", "second_percent": 37, "third": "In", "third_percent": 21, "fourth": null, "fourth_percent": 0}, "nominal_atomic_percent": {"In": 8.48, "O": 59.6, "Sn": 14.95, "Zn": 16.97}, "method": "One cell of this glass, which learned potentials quenched from the melt and DFT then relaxed. One cell's values scatter about the glass's. Springs kept the hot anions from pairing. So fast a quench leaves more disorder than a real glass has, and the composition may really crystallise or unmix. VASP then calculated the cells in r²SCAN+rVV10 at one k-point, without spin. A cell counts as relaxed if no force is over 0.15 eV/Å. A learned potential proposes how the ions follow a strain or a field, and directions in which it slides are pinned. That can leave one cell's modulus a fifth too high. The moduli are Voigt's averages, an upper bound. Neighbours are counted within 1.32 times the cation's usual distance to its three nearest anions, and their means are over the cations. The mean bond length averages each kind of bond's median. The formation energy is from the elements' crystals and molecules, whose runs had their own cutoff and k-meshes, with no correction. The electrons' responses are plain r²SCAN's. ε∞ is from our DFT code, by perturbation theory on a 3×3×3 mesh, with the cells as VASP had relaxed them. The ions' part of κ is VASP's, with Born charges from a finite field at one k-point. The spectrum is VASP's, of independent electrons on a 3×3×3 mesh, with the empty bands raised by HSE06's shift. Tauc's line is fitted where α is 30,000 to 200,000 per cm, and no gap is given where it ends well below the cells' lowest transitions. The index is at 633 nm, from our DFT code's ε∞, with that spectrum's dispersion.", "check_against_measurements": {"summary": "Against measurements on dense films and bulk glasses of oxides and oxynitrides, this method's mean error, and its root-mean-square error in a change, were: density 1% low and 5% (45 cases); Young's modulus 18% low and 21% (29 cases); index 1% high and 3% (34 cases); dielectric constant κ 3% low and 37% (76 cases); Tauc gap 13% low and 23% (31 cases, and 1 with no value). Over amorphous materials of all sorts, they were 1% high and 2% for 50 bond lengths, and 1% high and 13% for 53 coordination numbers. No formation energy or thermal conductivity was compared. Those cases had ε∞ from VASP's finite field at one k-point, so the index and κ with our DFT code's ε∞ haven't been compared with measurements.", "properties": {"density": {"bar": "met", "least_change_taken_as_resolved": "12%"}, "Young's modulus": {"bar": "missed, with an error in a change of 21% (23% among films), against a bar of 11% and 64% for predicting no change", "least_change_taken_as_resolved": "26%"}, "refractive index": {"bar": "missed, with an error in a change of 4.1% among films, against a bar of 3.5% and 19% for predicting no change", "least_change_taken_as_resolved": "7%"}, "dielectric constant κ": {"bar": "missed, with an error in a change of 37% (45% among films), against a bar of 15% and 90% for predicting no change", "least_change_taken_as_resolved": "57%"}, "mean bond length": {"bar": "missed, with an error in a change of 2.7% among films, against a bar of 2% and 22% for predicting no change", "least_change_taken_as_resolved": "4%"}, "mean coordination number": {"bar": "missed, with an error in a change of 13% (15% among films), against a bar of 10% and 69% for predicting no change", "least_change_taken_as_resolved": "17%"}}}, "atoms_in_the_cell": {"In": 8, "O": 59, "Sn": 15, "Zn": 17}, "density_g_per_cm3": 6.414, "youngs_modulus_gpa": 113.961, "mean_coordination": 5.175, "mean_bond_length_angstrom": 2.056, "formation_energy_ev_per_atom": -1.712, "static_dielectric_constant": 18.225, "refractive_index": 2.161, "bulk_modulus_gpa": 112.337, "shear_modulus_gpa": 42.813, "electronic_dielectric_constant": 4.385, "hse06_gap_between_levels_at_gamma_ev": 2.162, "failures": [], "structure_from_the_learned_potential": {"cubic_cell_side_angstrom": 10.722, "positions_angstrom": {"In": [[8.729, 2.856, 8.558], [7.221, 3.51, 1.002], [9.96, 7.906, 10.301], [10.177, 5.605, 3.076], [6.935, 9.626, 5.143], [10.304, 2.692, 2.052], [1.262, 9.685, 7.561], [10.571, 1.124, 5.484]], "O": [[5.91, 1.963, 1.835], [7.441, 10.09, 3.124], [1.136, 10.221, 5.115], [2.103, 5.503, 7.037], [6.823, 9.962, 0.581], [2.691, 8.416, 8.543], [3.079, 8.633, 3.051], [3.009, 6.232, 1.775], [10.195, 8.797, 8.449], [1.632, 8.838, 0.459], [5.887, 7.621, 2.639], [3.65, 3.529, 2.838], [8.259, 6.195, 7.625], [4.252, 2.74, 5.593], [7.504, 2.354, 6.924], [0.049, 6.607, 1.192], [6.674, 2.609, 4.381], [4.609, 2.331, 8.283], [4.912, 10.141, 9.118], [3.248, 5.432, 9.867], [1.093, 1.344, 1.314], [0.911, 3.985, 3.036], [7.151, 1.98, 9.848], [7.722, 10.249, 8.89], [3.312, 2.708, 0.153], [8.972, 4.33, 1.894], [9.572, 9.744, 0.597], [4.047, 10.546, 1.16], [1.867, 2.998, 8.406], [3.432, 8.401, 5.734], [6.172, 4.959, 2.848], [0.139, 6.273, 9.166], [5.767, 7.944, 7.921], [0.789, 3.732, 0.333], [8.807, 5.256, 4.626], [8.991, 9.841, 5.584], [2.849, 1.075, 3.424], [3.145, 0.112, 6.616], [5.802, 5.082, 8.339], [6.685, 7.552, 5.294], [4.787, 8.179, 0.158], [5.676, 4.683, 0.181], [5.066, 10.21, 3.989], [9.958, 1.652, 9.822], [8.795, 7.315, 3.061], [9.386, 2.205, 4.222], [9.755, 3.63, 6.886], [10.622, 0.583, 7.42], [1.487, 2.572, 5.775], [2.083, 0.279, 9.375], [6.452, 4.888, 5.543], [8.564, 1.63, 1.562], [0.589, 7.779, 6.284], [7.809, 7.431, 10.241], [5.953, 10.649, 6.65], [1.109, 6.702, 3.895], [3.884, 5.758, 4.707], [8.529, 4.317, 10.024], [0.158, 9.065, 2.835]], "Sn": [[7.229, 6.372, 3.746], [4.477, 3.946, 9.454], [3.276, 9.544, 10.193], [6.433, 6.353, 6.921], [1.56, 7.664, 2.12], [8.267, 3.524, 5.443], [5.586, 9.527, 2.112], [2.262, 6.777, 5.554], [5.04, 4.065, 4.262], [3.95, 1.742, 1.823], [6.424, 8.778, 9.665], [1.304, 2.008, 10.095], [8.374, 0.513, 10.616], [3.078, 10.088, 4.524], [3.009, 2.036, 7.05]], "Zn": [[0.83, 4.095, 7.045], [9.968, 6.998, 7.492], [10.234, 5.047, 10.586], [7.375, 5.709, 9.462], [0.615, 10.298, 1.408], [2.068, 6.5, 8.795], [4.424, 9.293, 7.278], [8.902, 9.063, 2.343], [10.516, 8.787, 4.765], [5.884, 1.701, 5.968], [2.263, 4.453, 1.441], [7.375, 1.337, 3.094], [4.503, 6.291, 0.46], [9.063, 10.097, 7.533], [2.164, 2.858, 4.017], [6.065, 0.929, 8.551], [4.194, 6.96, 3.249]]}}, "structure_relaxed_by_dft": {"cubic_cell_side_angstrom": 10.717, "positions_angstrom": {"In": [[8.728, 2.846, 8.552], [7.21, 3.513, 1.004], [9.973, 7.902, 10.292], [10.179, 5.612, 3.074], [6.934, 9.615, 5.147], [10.302, 2.693, 2.056], [1.26, 9.677, 7.551], [10.562, 1.125, 5.485]], "O": [[5.899, 1.96, 1.833], [7.441, 10.091, 3.134], [1.128, 10.208, 5.128], [2.133, 5.484, 7.045], [6.829, 9.954, 0.59], [2.688, 8.404, 8.542], [3.087, 8.637, 3.053], [3.02, 6.241, 1.779], [10.202, 8.785, 8.44], [1.64, 8.832, 0.459], [5.889, 7.619, 2.617], [3.65, 3.539, 2.832], [8.235, 6.184, 7.6], [4.247, 2.751, 5.591], [7.503, 2.345, 6.92], [0.059, 6.609, 1.191], [6.667, 2.606, 4.376], [4.605, 2.327, 8.273], [4.91, 10.139, 9.113], [3.216, 5.413, 9.896], [1.109, 1.349, 1.325], [0.91, 3.994, 3.032], [7.143, 1.971, 9.847], [7.724, 10.232, 8.894], [3.31, 2.69, 0.141], [8.978, 4.347, 1.867], [9.58, 9.74, 0.594], [4.046, 10.543, 1.158], [1.875, 2.999, 8.405], [3.427, 8.393, 5.739], [6.187, 4.947, 2.833], [0.126, 6.253, 9.16], [5.786, 7.953, 7.904], [0.781, 3.729, 0.328], [8.796, 5.252, 4.606], [8.988, 9.831, 5.585], [2.853, 1.083, 3.439], [3.146, 0.112, 6.61], [5.746, 5.102, 8.327], [6.678, 7.54, 5.275], [4.785, 8.171, 0.147], [5.66, 4.669, 0.176], [5.065, 10.201, 4.0], [9.956, 1.649, 9.822], [8.811, 7.336, 3.08], [9.384, 2.212, 4.216], [9.747, 3.644, 6.886], [10.613, 0.593, 7.424], [1.48, 2.577, 5.774], [2.077, 0.274, 9.369], [6.447, 4.869, 5.544], [8.567, 1.632, 1.563], [0.587, 7.748, 6.28], [7.815, 7.428, 10.235], [5.959, 10.643, 6.651], [1.128, 6.686, 3.891], [3.904, 5.758, 4.722], [8.493, 4.308, 10.008], [0.173, 9.063, 2.837]], "Sn": [[7.231, 6.38, 3.717], [4.449, 3.939, 9.446], [3.279, 9.54, 10.184], [6.406, 6.347, 6.901], [1.569, 7.662, 2.122], [8.26, 3.529, 5.442], [5.585, 9.537, 2.119], [2.267, 6.762, 5.561], [5.044, 4.062, 4.253], [3.935, 1.745, 1.824], [6.422, 8.772, 9.663], [1.304, 2.004, 10.091], [8.37, 0.509, 10.614], [3.073, 10.085, 4.528], [3.004, 2.037, 7.038]], "Zn": [[0.827, 4.105, 7.055], [9.95, 6.975, 7.484], [10.195, 5.035, 10.593], [7.345, 5.71, 9.455], [0.63, 10.295, 1.403], [2.058, 6.493, 8.808], [4.424, 9.289, 7.276], [8.904, 9.084, 2.342], [10.495, 8.764, 4.766], [5.876, 1.698, 5.964], [2.262, 4.469, 1.42], [7.381, 1.341, 3.095], [4.512, 6.289, 0.461], [9.056, 10.085, 7.532], [2.162, 2.882, 4.018], [6.064, 0.929, 8.539], [4.198, 6.966, 3.259]]}}, "run_times": ["r²SCAN response to a field in our DFT code, 4 runs (99 to 104 atoms): 26 to 31 s each on one H100."]}